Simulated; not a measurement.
{"formula": "Li3LuI6", "space_group": "C2", "property": "spin–orbit splittings at the band edges", "method": {"name": "r²SCAN with spin–orbit coupling", "program": "dft", "known_error": "In our tests on 11 semiconductors with no atom heavier than tellurium, r²SCAN's split-off energies were typically 5% under the measured ones (in Carrier and Wei, arXiv:cond-mat/0403409), while its gaps are usually too narrow, and its spin splittings have had only one test against measurement (Sakano et al., arXiv:1205.3005)."}, "notes": ["The bands, and so the gap, were made self-consistent with spin–orbit coupling, with no atom moved.", "Coordinates of k are in the reciprocal axes of the conventional cell.", "The remaining notes are on the crystal's structure and ground state.", "The gap of a halide in r²SCAN+rVV10 is typically 25 to 35% too narrow, by our tests.", "With spin–orbit coupling a gap in r²SCAN+rVV10 is usually too narrow, so it needn't be nearer the real one than the gap without."], "values": {"r²SCAN_gap_without_the_coupling_eV": 3.76, "r²SCAN_gap_with_the_coupling_eV": 3.4, "valence_top_at": "Γ", "conduction_bottom_at": "near k = (0.48, 0.52, −0.5)", "valence_spin_splitting_meV": 0, "valence_spin_splitting_coefficient_α_eV_Å": "under 0.05", "conduction_spin_splitting_meV": 3, "conduction_spin_splitting_coefficient_α_eV_Å": 0.07}, "structure": {"cell": {"a": 7.339, "b": 12.68, "c": 7.351, "beta": 109.27}, "sites": [["Li", "2a", 0, 0, 0], ["Li", "2a", 0, 0.3426, 0], ["Li", "2b", 0, 0.5139, 0.5], ["Lu", "2a", 0, 0.67, 0], ["I", "4c", 0.2426, 0.504, 0.2522], ["I", "4c", 0.2482, 0.167, 0.2435], ["I", "4c", 0.2482, 0.8363, 0.2433]], "relaxed_in": "r²SCAN+rVV10", "starting_structure": "a calculated one, made by putting other elements into a structure from the Materials Project or the Crystallography Open Database and relaxing it with the learned potential PET-OMat"}, "ground_state": {"method": "r²SCAN+rVV10", "program": "dft", "energy_above_hull_meV_per_atom": 2, "magnetic_order": "none"}, "notes_on_the_results": {"notes": ["Without the coupling, the valence edge at Γ has three levels within 12 meV. With it, the second pair of levels there lies 8.9 meV lower than the first, and the third 509 meV lower. The closest fit to one threefold level has a split-off energy of 504 meV. That doesn't count as a value, since without the coupling another level lies 333 meV lower, and the coupling here may be strong enough to mingle the two.", "Without the coupling, the conduction edge isn't a threefold level that lies clear of the other bands, so it gets no split-off energy.", "Spins at the valence edge: the band's two branches lie within 1 meV of each other. Near Γ they have no splitting that is linear in k, or one with a coefficient under 0.05 eV Å. The fit gives about 0.032, which is too small to be resolved here.", "Spins at the conduction edge: the band's two branches lie 2.5 meV apart. The edge lies 0.021 Å⁻¹ from the zone-boundary point k = (0.5, 0.5, −0.5), where time reversal makes them meet, and under 1 meV lower than the band there. Near that point they part by 2αk, with a linear coefficient α of 0.07 eV Å roughly along [3 0 2], under 0.05 roughly along [2 2 −3], and next to nothing at right angles to both. The spins turn the opposite way to k as k goes round the point, in Dresselhaus's pattern. Their component along any one axis makes up at most 88% of their squared length, with each direction of k weighted by its splitting squared. The points that are equivalent to it, or nearly, have other axes, and over them all the share is 80%. Rashba's pattern makes up 10% of the spins' squared length, with the same weights."]}, "run_times": {"this_property": ["r²SCAN single point, 2 runs (10 atoms): 22 s (30 k-points) and 39 s (5×5×5 k-mesh) on 4 vCPUs (Intel Xeon).", "r²SCAN single point with band energies (10 atoms, 30 k-points, bands at 79 k-points): 22 s on 16 vCPUs (Intel Xeon).", "r²SCAN single point with band energies, 2 runs (10 atoms, 30 k-points): 23 s (bands at 17 k-points) and 38 s (bands at 47 k-points) on 4 vCPUs (Intel Xeon).", "r²SCAN+SOC single point with band energies (10 atoms, 30 k-points, with a search for the band edges over many further k-points): 30 s on 16 vCPUs (AMD EPYC).", "Together these used 22 vCPU-minutes."]}}